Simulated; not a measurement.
{"material": "amorphous SiO₂/largely crystalline HfO₂ with an oxide layer of 75% Nb and 25% Te", "family": "dipole layers between amorphous silica and largely crystalline hafnia", "design": {"dopant": "Te", "codopant": "Nb", "share": 75}, "added_cations_1e14_per_cm2": {"Nb": 5.44, "Te": 1.81}, "method": "Learned potentials made this structure. NEP89 quenched the two films, and PET-MAD relaxed them, and then, with every mass set to 25 u, melted the middle of the stack at 5000 K, held it at 3200 K for 4.5 ps, cooled it to 1400 K in 9 ps and then to 100 K, and relaxed it. r²SCAN at 500 eV (PAW, Γ point, dipole correction) then relaxed it for up to 12 steps, towards 0.12 eV/Å. Atoms tagged 0 stayed where the potentials put them, and those tagged 2 moved as one body. The undoped stacks' and crystalline oxides' values were calculated beforehand in the DFT code, with the same PAW files. A threshold shift is the vacuum step of a blank, which is the same stack with a layer of HfO₂, less this stack's.", "check_against_measurements": "This method missed its check: for six elements, differences between mean shifts were 0.32 V off, where 0.25 was allowed and predicting no change gives 0.44. That supports a large change's direction, and not its size. The other quantities are unchecked. No measured shift was compared for Nb. No measured shift was compared for Te.", "limits": "There is no silicon channel, gate metal or fixed charge, and the layer was put at the interface by hand. The potentials have no explicit long-range electrostatics. PET-MAD's energies favour large dipoles more than r²SCAN's do, so it probably exaggerates differences between layers. The slab's free faces can set its gap. The melt's height is fixed by an assumed volume for each oxide, which the added thickness mostly repeats.", "note": "This is one small glass. Its step scatters from glass to glass by 0.6 to 1.2 V, depending on the layer, so only the mean of many is a prediction. A state's shares are as the DFT code divides it among the atoms, and another division would give other shares.", "zero_of_the_shifts": "The blank only adds HfO₂ to HfO₂, which should shift nothing, yet its vacuum step lies 0.26 ± 0.05 V from that of the stack with no layer, for an unknown cause. So the zero of these shifts is unsure by about that much, and those from the blank were mostly more negative than the measured ones.", "threshold_shift_of_all_cells_V": {"mean": -0.487, "standard_error": 0.064, "cells": 126, "mean_from_the_stack_with_no_layer": -0.21}, "r2SCAN": {"vacuum_step_hafnia_less_silica_eV": -1.236, "slab_gap_eV": 2.744, "highest_filled_state_shares": {"Si": 0.0, "O": 0.95, "Hf": 0.05, "Nb": 0.0, "Te": 0.0}, "lowest_empty_state_shares": {"Si": 0.0, "O": 0.31, "Hf": 0.02, "Nb": 0.66, "Te": 0.01}, "threshold_shift_V": -0.696, "largest_force_left_eV_per_angstrom": 0.047, "dopants": {"Nb": {"effective_coordination_number": 4.87, "oxygen_bond_angstrom": 1.927, "share_of_its_oxygens_on_Si": 0.42, "share_of_its_oxygens_on_Hf": 0.46}, "Te": {"effective_coordination_number": 3.0, "oxygen_bond_angstrom": 1.892, "share_of_its_oxygens_on_Si": 0.17, "share_of_its_oxygens_on_Hf": 0.83}}, "Si_O_Si_bridges": 41, "oxygens_on_one_Si": 14, "O_O_bonds": 0}, "structure_from_the_learned_potentials": {"cell_angstrom": [10.5, 10.5, 30.0], "elements": "Si O O O O Si Si O O O Si O Si O O Si Si O Si Si O O O O O O O Si O O Si O O O O O O O Si O Si Si O O Si O Si O O O O Si O O O O Si O O O Si O O Si O O Si O O Si Si Si O Hf Hf O O O O O O O O Hf O Hf O O O O O Hf O Hf O Hf O O O O O Hf Hf O O Hf Hf O O O O O Hf Hf O O O O Hf Hf O O O O Hf Hf O O O O Hf Hf O O Hf Hf O Hf Hf O O O Hf O Nb O Nb O O O Nb O O O O O O Nb Te O O Nb O O O Nb O O Te O O", "tags": "000001011011011100101010101100101100001101100101011011011110000110100100221222121111112221212121122121112212111222111122122112111222222112212211111111111111111111111111111", "positions_angstrom": [[2.89, 8.423, 5.873], [7.888, 6.806, 6.221], [8.286, 2.009, 7.199], [9.665, 8.575, 5.725], [4.387, 8.602, 5.297], [4.677, 9.095, 16.335], [6.776, 9.222, 8.754], [4.124, 3.391, 9.912], [0.686, 4.69, 12.969], [8.072, 8.752, 7.89], [0.888, 9.594, 13.828], [10.319, 5.916, 10.7], [1.938, 3.24, 6.94], [7.234, 0.048, 9.536], [9.956, 2.661, 13.95], [9.213, 5.03, 9.901], [1.843, 8.073, 8.414], [3.144, 2.26, 6.46], [7.58, 4.467, 12.372], [1.388, 6.0, 6.414], [6.137, 2.102, 10.615], [4.971, 0.527, 5.708], [1.837, 9.367, 12.509], [1.742, 9.541, 5.515], [7.748, 2.876, 12.531], [8.966, 5.626, 8.409], [7.891, 4.987, 10.86], [10.011, 4.303, 13.988], [0.643, 9.047, 7.873], [0.4, 2.81, 6.636], [0.001, 2.088, 10.108], [2.182, 4.626, 6.177], [4.006, 7.91, 11.613], [5.132, 9.502, 14.748], [7.006, 9.18, 5.462], [5.868, 2.868, 6.152], [1.496, 6.551, 7.946], [10.315, 5.756, 6.117], [2.399, 8.176, 11.56], [6.171, 8.166, 9.866], [8.16, 8.385, 6.296], [6.486, 0.57, 10.868], [7.376, 0.233, 12.17], [10.125, 0.452, 6.245], [8.85, 5.644, 6.786], [1.569, 2.247, 10.604], [0.329, 9.528, 6.335], [2.032, 8.315, 9.986], [4.987, 1.571, 8.211], [9.826, 3.538, 9.812], [1.697, 6.904, 12.215], [9.874, 1.693, 7.217], [9.709, 1.369, 11.298], [5.139, 10.189, 11.123], [2.157, 7.042, 5.437], [3.33, 8.26, 16.458], [5.429, 8.578, 11.264], [2.221, 4.788, 10.841], [8.668, 5.047, 13.447], [5.635, 9.435, 7.627], [4.702, 1.822, 6.619], [6.578, 3.609, 8.513], [3.113, 8.473, 7.49], [1.068, 5.544, 11.667], [6.418, 8.347, 12.532], [1.97, 3.516, 8.525], [2.515, 3.451, 10.018], [10.328, 1.296, 8.702], [8.047, 4.34, 6.322], [5.447, 2.712, 9.295], [7.188, 3.207, 7.044], [5.518, 9.542, 6.014], [3.656, 2.274, 22.875], [0.156, 0.803, 24.268], [5.996, 4.227, 17.281], [7.152, 2.273, 22.88], [5.401, 4.76, 24.645], [5.407, 7.202, 24.696], [8.071, 1.15, 20.001], [5.408, 10.01, 24.641], [7.634, 0.789, 14.483], [6.072, 4.987, 12.767], [9.716, 9.376, 17.049], [1.618, 2.147, 19.19], [4.241, 5.521, 17.442], [0.078, 4.967, 20.461], [0.153, 4.801, 22.688], [0.15, 7.524, 22.883], [0.161, 10.052, 22.684], [10.084, 2.558, 18.874], [1.909, 10.007, 24.639], [4.502, 1.457, 18.317], [3.653, 4.802, 22.689], [3.82, 9.686, 20.546], [0.154, 2.276, 22.882], [7.181, 2.967, 20.246], [2.013, 8.735, 21.074], [3.654, 7.522, 22.885], [8.902, 4.761, 24.643], [5.588, 8.641, 21.094], [7.158, 7.52, 22.876], [3.558, 4.507, 20.524], [3.015, 7.007, 18.237], [6.228, 2.539, 18.484], [1.908, 1.949, 24.691], [3.657, 0.803, 24.266], [2.911, 4.438, 16.259], [8.9, 7.205, 24.703], [5.43, 0.424, 19.895], [7.797, 8.675, 15.136], [2.13, 5.714, 19.704], [3.66, 10.047, 22.684], [7.154, 6.054, 24.272], [8.902, 3.391, 23.17], [9.948, 5.09, 18.524], [3.866, 8.551, 19.0], [7.154, 7.749, 19.057], [1.663, 6.252, 16.682], [7.153, 0.805, 24.27], [8.904, 8.64, 23.168], [5.402, 3.482, 21.058], [1.902, 4.757, 24.644], [8.908, 10.014, 24.636], [1.437, 3.437, 17.392], [9.351, 0.699, 18.262], [1.904, 8.638, 23.167], [9.098, 6.974, 16.863], [0.336, 0.127, 19.357], [6.898, 4.902, 19.137], [5.402, 1.954, 24.698], [5.403, 3.393, 23.17], [5.407, 8.639, 23.169], [1.898, 7.199, 24.697], [7.155, 10.05, 22.687], [0.149, 6.053, 24.273], [7.127, 9.816, 20.31], [1.687, 3.454, 20.925], [1.905, 3.391, 23.168], [3.651, 6.052, 24.275], [10.119, 6.806, 20.468], [8.902, 1.953, 24.697], [7.155, 4.798, 22.688], [0.25, 8.682, 20.239], [1.071, 8.058, 18.381], [9.814, 3.832, 17.239], [3.767, 5.158, 14.528], [1.446, 1.627, 15.923], [6.412, 5.203, 15.551], [8.889, 3.805, 20.98], [0.632, 8.289, 14.812], [6.811, 9.675, 13.957], [3.463, 3.166, 19.08], [1.676, 0.162, 14.771], [2.214, 2.964, 14.972], [4.706, 6.158, 20.035], [5.953, 8.098, 16.748], [10.106, 1.68, 16.535], [7.81, 8.389, 17.111], [6.571, 6.416, 20.312], [4.879, 0.001, 17.07], [8.017, 3.632, 16.975], [8.89, 1.385, 13.04], [8.87, 9.018, 20.973], [7.654, 9.972, 18.209], [9.978, 10.287, 13.445], [0.347, 7.703, 16.623], [4.473, 3.079, 16.662], [2.434, 1.141, 17.417], [5.382, 6.039, 14.234], [2.96, 0.817, 19.827], [10.292, 4.664, 15.53]]}, "structure_after_r2SCAN": {"cell_angstrom": [10.5, 10.5, 30.0], "elements": "Si O O O O Si Si O O O Si O Si O O Si Si O Si Si O O O O O O O Si O O Si O O O O O O O Si O Si Si O O Si O Si O O O O Si O O O O Si O O O Si O O Si O O Si O O Si Si Si O Hf Hf O O O O O O O O Hf O Hf O O O O O Hf O Hf O Hf O O O O O Hf Hf O O Hf Hf O O O O O Hf Hf O O O O Hf Hf O O O O Hf Hf O O O O Hf Hf O O Hf Hf O Hf Hf O O O Hf O Nb O Nb O O O Nb O O O O O O Nb Te O O Nb O O O Nb O O Te O O", "tags": "000001011011011100101010101100101100001101100101011011011110000110100100221222121111112221212121122121112212111222111122122112111222222112212211111111111111111111111111111", "positions_angstrom": [[2.89, 8.423, 5.873], [7.888, 6.806, 6.221], [8.286, 2.009, 7.199], [9.665, 8.575, 5.725], [4.387, 8.602, 5.297], [5.008, 9.315, 16.364], [6.776, 9.222, 8.754], [4.159, 3.375, 9.918], [0.82, 4.686, 12.863], [8.072, 8.752, 7.89], [1.066, 9.732, 13.848], [10.403, 5.966, 10.644], [1.938, 3.24, 6.94], [7.256, 0.05, 9.522], [10.099, 2.75, 13.965], [9.28, 5.062, 9.892], [1.843, 8.073, 8.414], [3.144, 2.26, 6.46], [7.717, 4.553, 12.405], [1.388, 6.0, 6.414], [6.205, 2.112, 10.615], [4.971, 0.527, 5.708], [1.953, 9.43, 12.505], [1.742, 9.541, 5.515], [7.849, 2.959, 12.575], [8.966, 5.626, 8.409], [7.985, 5.042, 10.877], [10.192, 4.385, 13.958], [0.643, 9.047, 7.873], [0.4, 2.81, 6.636], [0.047, 2.118, 10.09], [2.182, 4.626, 6.177], [4.078, 7.95, 11.628], [5.417, 9.627, 14.755], [7.006, 9.18, 5.462], [5.868, 2.868, 6.152], [1.496, 6.551, 7.946], [10.315, 5.756, 6.117], [2.474, 8.225, 11.556], [6.188, 8.176, 9.87], [8.16, 8.385, 6.296], [6.585, 0.592, 10.885], [7.534, 0.278, 12.152], [10.125, 0.452, 6.245], [8.85, 5.644, 6.786], [1.61, 2.282, 10.605], [0.329, 9.528, 6.335], [2.081, 8.336, 9.981], [4.987, 1.571, 8.211], [9.879, 3.568, 9.794], [1.756, 6.953, 12.2], [9.874, 1.693, 7.217], [9.772, 1.417, 11.299], [5.242, 10.22, 11.186], [2.157, 7.042, 5.437], [3.701, 8.403, 16.44], [5.509, 8.607, 11.291], [2.31, 4.863, 10.755], [8.839, 5.132, 13.444], [5.635, 9.435, 7.627], [4.702, 1.822, 6.619], [6.578, 3.609, 8.513], [3.113, 8.473, 7.49], [1.163, 5.602, 11.598], [6.547, 8.366, 12.518], [1.97, 3.516, 8.525], [2.557, 3.473, 10.002], [10.328, 1.296, 8.702], [8.047, 4.34, 6.322], [5.476, 2.695, 9.301], [7.188, 3.207, 7.044], [5.518, 9.542, 6.014], [4.007, 2.614, 22.84], [0.506, 1.144, 24.234], [6.333, 4.454, 17.272], [7.502, 2.614, 22.845], [5.752, 5.101, 24.61], [5.758, 7.542, 24.661], [8.393, 1.437, 20.006], [5.758, 10.351, 24.606], [7.797, 0.841, 14.482], [6.236, 5.124, 12.813], [9.945, 9.544, 17.08], [1.916, 2.389, 19.16], [4.591, 5.723, 17.403], [0.441, 5.276, 20.444], [0.504, 5.142, 22.653], [0.501, 7.865, 22.848], [0.512, 10.393, 22.649], [10.378, 2.784, 18.844], [2.259, 10.348, 24.604], [4.827, 1.714, 18.301], [4.004, 5.142, 22.655], [4.146, 9.964, 20.523], [0.505, 2.616, 22.847], [7.535, 3.255, 20.246], [2.331, 9.05, 21.041], [4.005, 7.863, 22.851], [9.253, 5.101, 24.609], [5.922, 8.924, 21.054], [7.509, 7.861, 22.842], [3.898, 4.767, 20.475], [3.404, 7.25, 18.21], [6.551, 2.804, 18.504], [2.259, 2.29, 24.657], [4.008, 1.144, 24.232], [3.255, 4.574, 16.269], [9.251, 7.546, 24.668], [5.738, 0.712, 19.896], [8.08, 8.708, 15.108], [2.476, 6.009, 19.69], [4.011, 10.388, 22.65], [7.505, 6.395, 24.237], [9.253, 3.731, 23.136], [10.333, 5.31, 18.495], [4.176, 8.832, 18.975], [7.58, 7.968, 19.069], [1.989, 6.387, 16.688], [7.504, 1.146, 24.236], [9.254, 8.981, 23.133], [5.742, 3.808, 21.02], [2.252, 5.098, 24.609], [9.259, 10.354, 24.601], [1.729, 3.622, 17.345], [9.609, 0.94, 18.227], [2.254, 8.979, 23.133], [9.409, 7.121, 16.878], [0.626, 0.367, 19.279], [7.271, 5.173, 19.112], [5.753, 2.294, 24.663], [5.754, 3.733, 23.135], [5.758, 8.979, 23.134], [2.249, 7.54, 24.663], [7.505, 10.391, 22.652], [0.5, 6.394, 24.239], [7.459, 10.106, 20.289], [2.031, 3.743, 20.885], [2.256, 3.732, 23.133], [4.002, 6.393, 24.24], [10.445, 7.096, 20.399], [9.253, 2.294, 24.662], [7.506, 5.139, 22.654], [0.585, 8.969, 20.181], [1.428, 8.313, 18.31], [10.138, 4.047, 17.222], [4.02, 5.334, 14.535], [1.728, 1.794, 15.893], [6.7, 5.409, 15.522], [9.242, 4.113, 20.954], [0.866, 8.438, 14.854], [7.068, 9.686, 13.931], [3.761, 3.438, 19.011], [1.887, 0.316, 14.743], [2.539, 3.109, 14.959], [5.05, 6.425, 19.925], [6.285, 8.39, 16.852], [10.39, 1.877, 16.52], [8.167, 8.595, 17.132], [6.906, 6.668, 20.282], [5.135, 0.257, 17.033], [8.34, 3.847, 16.96], [9.017, 1.479, 13.06], [9.219, 9.331, 20.937], [7.897, 10.241, 18.204], [10.144, 10.401, 13.487], [0.674, 7.786, 16.636], [4.835, 3.275, 16.637], [2.725, 1.355, 17.388], [5.618, 6.221, 14.25], [3.27, 1.086, 19.792], [10.579, 4.813, 15.459]]}, "run_times": ["melt and quench of 2 cells with the learned potential PET-MAD, 64 runs (171 atoms): 3,088 to 7,959 s each on 4 vCPUs (AMD EPYC, Intel Xeon).", "r²SCAN relaxation, 128 runs (171 atoms): 127 to 1,144 s each on 16 vCPUs (AMD EPYC, Intel Xeon).", "HSE06 single point, 4 runs (171 atoms): 452 to 833 s each on 16 vCPUs (AMD EPYC, Intel Xeon)."]}